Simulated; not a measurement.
{"formula": "YbO(OH)", "space_group": "P2_1/m", "property": "orbital make-up of the electronic states", "method": {"name": "r²SCAN, with Löwdin's projections of the states", "program": "our DFT code", "known_error": "In our tests on 61 crystals, our DFT code and VASP agreed within 0.05 eV on a centre and 1 point on a share nine times in ten, but another choice of orbitals often changes a share by 10 to 60% of itself, and typically moves a centre by 0.1 eV, or by 0.3 for an early metal's d and 0.7 for a metal's p."}, "notes": ["Our DFT code projects the states on free atoms' orbitals, made orthogonal by Löwdin's method, and our own script averages over energy, so counts and shares are approximate.", "A shell's centre is the mean energy of the middle 80% of its filled states, over all its element's atoms, and its marks are the means around their 10% and 90% points. Its count includes its share of the bonds, so a formally empty shell has one too.", "What a shell has below the lowest energy that is counted, as in the 2s bands of N, O and F, is left out, so its count can be short.", "Energies are from the valence-band top, and states are counted down to −12 eV. A shell may have gaps between its marks, so its centre is a mean and needn't be a level. Weight in a distant band can pull a mark far out, and the centre too.", "The shares of the highest filled and the lowest empty state are means over any states that are degenerate with them. Those within 0.3 eV can differ, since a flatter band nearby can outweigh that state.", "The rest of the states lies in shells that aren't named, such as most elements' outer s, or in no orbital, as between the atoms. Most metals' empty p shells aren't projected on, so their neighbours' counts and shares take in part of that weight.", "The d shell of Yb is wide enough to take in part of the neighbours' states, so its weight in the filled states can be too high.", "These states are calculated without spin–orbit coupling, which would split Yb 4f.", "The remaining notes are on the crystal's structure and ground state.", "r²SCAN binds trivalent Yb too weakly, by about 0.6 eV for each Yb atom beyond its usual error, and divalent YbCl₂ by 0.4, in our tests against measurement. It also puts Yb's filled 4f levels too high, which narrows the gap of a compound of divalent Yb or closes it.", "Beside the open 4f shell of trivalent Ce, Eu or Yb, the gap in r²SCAN usually opens at the 4f levels, and was 4 to 8 times too narrow in our tests on five oxides.", "With spin–orbit coupling a gap in r²SCAN is usually too narrow, so it needn't be nearer the real one than the gap without.", "r²SCAN can choose the wrong magnetic order, or give one to a crystal that really has none."], "caution": "The crystal's structure or ground state is in some doubt; see the notes after the results.", "structure": {"cell": {"a": 4.26, "b": 3.563, "c": 5.839, "beta": 109.07}, "sites": [["Yb", "2e", 0.1696, 0.25, 0.3116], ["O", "2e", 0.7335, 0.25, 0.4453], ["O", "2e", 0.7512, 0.25, 0.9365], ["H", "2e", 0.5186, 0.25, 0.9188]], "relaxed_in": "r²SCAN", "starting_structure": "a calculated one from the Materials Project"}, "values": {"filled_shells": {"Yb 5d": {"electrons_per_atom": 1.2, "centre_eV": -3.17, "lower_mark_eV": -5.8, "upper_mark_eV": -1.5}, "Yb 4f": {"electrons_per_atom": 13.0, "centre_eV": -1.47, "lower_mark_eV": -2.6, "upper_mark_eV": -0.5}, "O 2p": {"electrons_per_atom": 4.9, "centre_eV": -2.86, "lower_mark_eV": -5.9, "upper_mark_eV": -1.0}, "H 1s": {"electrons_per_atom": 0.3, "centre_eV": -6.52, "lower_mark_eV": -7.1, "upper_mark_eV": -4.8}}, "shares_within_0.3_eV_of_the_valence_band_top_percent": {"Yb 4f": 72, "O 2p": 26, "Yb 5d": 1, "the rest": 1}, "shares_within_0.3_eV_of_the_conduction_band_bottom_percent": {"Yb 4f": 91, "O 2p": 7, "Yb 5d": 1, "the rest": 1}, "shares_of_the_highest_filled_state_percent": {"Yb 4f": 54, "O 2p": 43, "Yb 5d": 1, "the rest": 2}, "shares_of_the_lowest_empty_state_percent": {"Yb 4f": 95, "O 2p": 4, "Yb 5d": 1, "the rest": 1}}, "ground_state": {"method": "r²SCAN", "program": "our DFT code", "energy_above_hull_meV_per_atom": 0, "magnetic_order": "antiferromagnetic", "kind_of_order_is_decided_in_this_method": false}, "notes_on_the_results": {"notes": ["The remaining notes are on the crystal's structure and ground state.", "Learned potentials relaxed some other structures of this formula and put them higher, and DFT didn't calculate them, so one may still be lower.", "The magnetic order is undecided, since the lowest states are too close to rank with confidence."]}, "run_times": {"this_property": ["Our DFT code, r²SCAN single point with density of states (16 atoms, 168 k-points, 1,040-point k-mesh for the density of states, spin-polarised): 97 s on 16 vCPUs (AMD EPYC)."]}}